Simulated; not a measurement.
{"series": "Ions by the loss of Br from RuBrX, in the gas", "what_changes": "the ligand X", "about": "These values are gathered from the members' own records, and the series may have further members that aren't given here. A pair of members is compared in the methods that have both. The methods disagree on it if two put it in opposite orders, each by more than any stated margin, and it's otherwise too close to tell if one is within that margin. Signs are counted likewise. A percentage is null where the mean size is within the margin. Agreement between methods doesn't show that they're right.", "quantities": [{"quantity": "the threshold at 0 K of dissociative attachment, with the electron on what is lost, in eV", "methods_and_checks": ["A threshold is the least energy that an electron has to bring for the parts at rest, with no barrier or resonance calculated, and a negative one means that the step gives out energy. Single points in PySCF, in a triple-zeta basis with diffuse functions (quadruple zeta for CCSD(T)), on ωB97X-D3(BJ) structures, with a shared spin–orbit shift and, unless the value is vertical, zero-point energy. A member may never have been made. Each ion has the lowest form that any start reached. Other isomers weren't searched for, and may lie lower. Thresholds of attachment aren't checked against measurements."], "members": [{"member": "e⁻ + Ru(allyl)Br → Ru(allyl) + Br⁻ (X = allyl, allyl)", "ωB97M-V": 0.26, "PBE0-D3(BJ)": 0.43, "r²SCAN-D4": 0.52, "B2GP-PLYP-D3(BJ)": 0.35, "CCSD(T)": 0.35}, {"member": "e⁻ + RuClBr → RuCl + Br⁻ (X = Cl)", "ωB97M-V": -0.06, "PBE0-D3(BJ)": 0.2, "r²SCAN-D4": 0.37, "B2GP-PLYP-D3(BJ)": 0.15, "CCSD(T)": 0.23}, {"member": "e⁻ + RuBr2 → RuBr + Br⁻ (X = Br)", "ωB97M-V": -0.14, "PBE0-D3(BJ)": 0.12, "r²SCAN-D4": 0.29, "B2GP-PLYP-D3(BJ)": 0.07, "CCSD(T)": 0.14}], "agreement": {"margin": 0.05, "all methods": {"on_each_member's_sign": {"agree": 1, "disagree": 2}, "on_each_pair's_order": {"agree": 3, "disagree": 0}}, "PBE0-D3(BJ) against ωB97M-V": {"on_each_member's_sign": {"agree": 1, "disagree": 2}, "on_each_pair's_order": {"agree": 3, "disagree": 0}, "mean_difference": 0.23, "mean_absolute_difference_as_percent_of_the_mean_size": 150.0, "mean_absolute_difference_in_changes_between_members_as_percent_of_their_mean_size": 22.5}, "r²SCAN-D4 against ωB97M-V": {"on_each_member's_sign": {"agree": 1, "disagree": 2}, "on_each_pair's_order": {"agree": 3, "disagree": 0}, "mean_difference": 0.373, "mean_absolute_difference_as_percent_of_the_mean_size": 243.5, "mean_absolute_difference_in_changes_between_members_as_percent_of_their_mean_size": 42.5}, "B2GP-PLYP-D3(BJ) against ωB97M-V": {"on_each_member's_sign": {"agree": 1, "disagree": 2}, "on_each_pair's_order": {"agree": 3, "disagree": 0}, "mean_difference": 0.17, "mean_absolute_difference_as_percent_of_the_mean_size": 110.9, "mean_absolute_difference_in_changes_between_members_as_percent_of_their_mean_size": 30.0}, "CCSD(T) against ωB97M-V": {"on_each_member's_sign": {"agree": 1, "disagree": 2}, "on_each_pair's_order": {"agree": 3, "disagree": 0}, "mean_difference": 0.22, "mean_absolute_difference_as_percent_of_the_mean_size": 143.5, "mean_absolute_difference_in_changes_between_members_as_percent_of_their_mean_size": 50.0}}}, {"quantity": "the threshold at 0 K of dissociative ionisation, in eV", "methods_and_checks": ["A threshold is the least energy that an electron has to bring for the parts at rest, with no barrier or resonance calculated, and a negative one means that the step gives out energy. Single points in PySCF, in a triple-zeta basis with diffuse functions (quadruple zeta for CCSD(T)), on ωB97X-D3(BJ) structures, with a shared spin–orbit shift and, unless the value is vertical, zero-point energy. A member may never have been made. Each ion has the lowest form that any start reached. Other isomers weren't searched for, and may lie lower. The check that follows covers only the members that are marked as within it. On 16 measured thresholds of dissociative ionisation (of halomethanes, three hydrides and three carbonyls), ωB97M-V is off by a mean of 0.25 eV (2.1%), which passes the limit of 3% that was set beforehand, as do its trends."], "members": [{"member": "e⁻ + Ru(allyl)Br → Ru(allyl)⁺ + Br + 2 e⁻ (X = allyl, allyl)", "ωB97M-V": 9.98, "PBE0-D3(BJ)": 10.18, "r²SCAN-D4": 10.37, "B2GP-PLYP-D3(BJ)": 10.22, "CCSD(T)": 10.22}, {"member": "e⁻ + RuClBr → RuCl⁺ + Br + 2 e⁻ (X = Cl)", "ωB97M-V": 11.48, "PBE0-D3(BJ)": 11.61, "r²SCAN-D4": 11.75, "B2GP-PLYP-D3(BJ)": 11.56, "CCSD(T)": 11.61}, {"member": "e⁻ + RuBr2 → RuBr⁺ + Br + 2 e⁻ (X = Br)", "ωB97M-V": 11.33, "PBE0-D3(BJ)": 11.44, "r²SCAN-D4": 11.57, "B2GP-PLYP-D3(BJ)": 11.39, "CCSD(T)": 11.45}], "agreement": {"margin": 0.05, "all methods": {"on_each_member's_sign": {"agree": 3, "disagree": 0}, "on_each_pair's_order": {"agree": 3, "disagree": 0}}, "PBE0-D3(BJ) against ωB97M-V": {"on_each_member's_sign": {"agree": 3, "disagree": 0}, "on_each_pair's_order": {"agree": 3, "disagree": 0}, "mean_difference": 0.147, "mean_absolute_difference_as_percent_of_the_mean_size": 1.3, "mean_absolute_difference_in_changes_between_members_as_percent_of_their_mean_size": 6.0}, "r²SCAN-D4 against ωB97M-V": {"on_each_member's_sign": {"agree": 3, "disagree": 0}, "on_each_pair's_order": {"agree": 3, "disagree": 0}, "mean_difference": 0.3, "mean_absolute_difference_as_percent_of_the_mean_size": 2.7, "mean_absolute_difference_in_changes_between_members_as_percent_of_their_mean_size": 10.0}, "B2GP-PLYP-D3(BJ) against ωB97M-V": {"on_each_member's_sign": {"agree": 3, "disagree": 0}, "on_each_pair's_order": {"agree": 3, "disagree": 0}, "mean_difference": 0.127, "mean_absolute_difference_as_percent_of_the_mean_size": 1.2, "mean_absolute_difference_in_changes_between_members_as_percent_of_their_mean_size": 12.0}, "CCSD(T) against ωB97M-V": {"on_each_member's_sign": {"agree": 3, "disagree": 0}, "on_each_pair's_order": {"agree": 3, "disagree": 0}, "mean_difference": 0.163, "mean_absolute_difference_as_percent_of_the_mean_size": 1.5, "mean_absolute_difference_in_changes_between_members_as_percent_of_their_mean_size": 8.0}}}, {"quantity": "the threshold at 0 K of dissociative attachment, with the electron on what remains, in eV", "methods_and_checks": ["A threshold is the least energy that an electron has to bring for the parts at rest, with no barrier or resonance calculated, and a negative one means that the step gives out energy. Single points in PySCF, in a triple-zeta basis with diffuse functions (quadruple zeta for CCSD(T)), on ωB97X-D3(BJ) structures, with a shared spin–orbit shift and, unless the value is vertical, zero-point energy. A member may never have been made. Each ion has the lowest form that any start reached. Other isomers weren't searched for, and may lie lower. Thresholds of attachment aren't checked against measurements."], "members": [{"member": "e⁻ + Ru(allyl)Br → Ru(allyl)⁻ + Br (X = allyl, allyl)", "note": "The triplet of Ru(allyl)⁻ lies too close to its singlet to be sure of its spin. In ωB97M-V, Ru(allyl)⁻ is a mixture of spins (⟨S²⟩ is 0.88, against 0.00 for a pure singlet), and no energy is corrected for that. Its own record has more doubts.", "ωB97M-V": 3.35, "PBE0-D3(BJ)": 3.45, "r²SCAN-D4": 3.49, "B2GP-PLYP-D3(BJ)": 3.38, "CCSD(T)": 3.29}, {"member": "e⁻ + RuClBr → RuCl⁻ + Br (X = Cl)", "ωB97M-V": 1.94, "PBE0-D3(BJ)": 2.14, "r²SCAN-D4": 2.18, "B2GP-PLYP-D3(BJ)": 1.99, "CCSD(T)": 1.92}, {"member": "e⁻ + RuBr2 → RuBr⁻ + Br (X = Br)", "ωB97M-V": 1.82, "PBE0-D3(BJ)": 2.03, "r²SCAN-D4": 2.09, "B2GP-PLYP-D3(BJ)": 1.89, "CCSD(T)": 1.82}], "agreement": {"margin": 0.05, "all methods": {"on_each_member's_sign": {"agree": 3, "disagree": 0}, "on_each_pair's_order": {"agree": 3, "disagree": 0}}, "PBE0-D3(BJ) against ωB97M-V": {"on_each_member's_sign": {"agree": 3, "disagree": 0}, "on_each_pair's_order": {"agree": 3, "disagree": 0}, "mean_difference": 0.17, "mean_absolute_difference_as_percent_of_the_mean_size": 7.2, "mean_absolute_difference_in_changes_between_members_as_percent_of_their_mean_size": 7.2}, "r²SCAN-D4 against ωB97M-V": {"on_each_member's_sign": {"agree": 3, "disagree": 0}, "on_each_pair's_order": {"agree": 3, "disagree": 0}, "mean_difference": 0.217, "mean_absolute_difference_as_percent_of_the_mean_size": 9.1, "mean_absolute_difference_in_changes_between_members_as_percent_of_their_mean_size": 8.5}, "B2GP-PLYP-D3(BJ) against ωB97M-V": {"on_each_member's_sign": {"agree": 3, "disagree": 0}, "on_each_pair's_order": {"agree": 3, "disagree": 0}, "mean_difference": 0.05, "mean_absolute_difference_as_percent_of_the_mean_size": 2.1, "mean_absolute_difference_in_changes_between_members_as_percent_of_their_mean_size": 2.6}, "CCSD(T) against ωB97M-V": {"on_each_member's_sign": {"agree": 3, "disagree": 0}, "on_each_pair's_order": {"agree": 3, "disagree": 0}, "mean_difference": -0.0267, "mean_absolute_difference_as_percent_of_the_mean_size": 1.1, "mean_absolute_difference_in_changes_between_members_as_percent_of_their_mean_size": 3.9}}}]}